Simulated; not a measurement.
{"formula": "MoO(OH)", "space_group": "P2_1/m", "property": "orbital make-up of the electronic states", "method": {"name": "r²SCAN+U+rVV10 (U = 2.7 eV on Mo), with Löwdin's projections of the states", "program": "our DFT code", "known_error": "In our tests on eleven compounds of Cr to Ni, VASP's U, which acts on other orbitals than our DFT code's, gave the d states 1 to 9 points more of the valence edge, in one made the lowest empty state another band's, and moved the d states' centre up by up to 0.4 eV and the anion's p down by up to 0.6 in the five where those were compared, while another choice of orbitals often changes a share by 10 to 60% of itself."}, "notes": ["Our DFT code projects the states on free atoms' orbitals, made orthogonal by Löwdin's method, and our own script averages over energy, so counts and shares are approximate.", "A shell's centre is the mean energy of the middle 80% of its filled states, over all its element's atoms, and its marks are the means around their 10% and 90% points. Its count includes its share of the bonds, so a formally empty shell has one too.", "What a shell has below the lowest energy that is counted, as in the 2s bands of N, O and F, is left out, so its count can be short.", "Energies are from the valence-band top, and states are counted down to −12 eV. A shell may have gaps between its marks, so its centre is a mean and needn't be a level. Weight in a distant band can pull a mark far out, and the centre too.", "The U lowers the filled states of the shell that it acts on and raises the empty ones, so these figures depend on its size.", "The shares of the highest filled and the lowest empty state are means over any states that are degenerate with them. Those within 0.3 eV can differ, since a flatter band nearby can outweigh that state.", "The rest of the states lies in shells that aren't named, such as most elements' outer s, or in no orbital, as between the atoms. Most metals' empty p shells aren't projected on, so their neighbours' counts and shares take in part of that weight.", "The remaining notes are on the crystal's structure and ground state.", "r²SCAN+U+rVV10 can choose the wrong magnetic order, or give one to a crystal that really has none."], "caution": "The crystal's structure or ground state is in some doubt; see the notes after the results.", "values": {"filled_shells": {"Mo 4d": {"electrons_per_atom": 4.1, "centre_eV": -2.84, "lower_mark_eV": -6.3, "upper_mark_eV": -0.5}, "O 2p": {"electrons_per_atom": 5.0, "centre_eV": -4.48, "lower_mark_eV": -7.6, "upper_mark_eV": -2.0}, "H 1s": {"electrons_per_atom": 0.3, "centre_eV": -7.9, "lower_mark_eV": -8.6, "upper_mark_eV": -4.1}}, "shares_within_0.3_eV_of_the_valence_band_top_percent": {"Mo 4d": 56, "O 2p": 41, "the rest": 3}, "shares_within_0.3_eV_of_the_conduction_band_bottom_percent": {"Mo 4d": 79, "O 2p": 6, "H 1s": 1, "the rest": 14}, "shares_of_the_highest_filled_state_percent": {"Mo 4d": 56, "O 2p": 41, "the rest": 3}, "shares_of_the_lowest_empty_state_percent": {"Mo 4d": 82, "O 2p": 5, "H 1s": 1, "the rest": 12}}, "structure": {"cell": {"a": 4.877, "b": 3.303, "c": 5.554, "beta": 111.36}, "sites": [["Mo", "2e", 0.003, 0.25, 0.2433], ["O", "2e", 0.2274, 0.25, 0.661], ["O", "2e", 0.7752, 0.25, 0.8392], ["H", "2e", 0.4568, 0.25, 0.7361]], "relaxed_in": "r²SCAN+U+rVV10 (U = 2.7 eV on Mo)", "starting_structure": "a calculated one from the Alexandria database"}, "ground_state": {"method": "r²SCAN+U+rVV10", "program": "our DFT code", "energy_above_hull_meV_per_atom": 0, "magnetic_order": "antiferromagnetic"}, "notes_on_the_results": {"notes": ["The remaining notes are on the crystal's structure and ground state.", "A U works against bonds between atoms of Mo or W, and favours moments in their place. In this crystal, atoms of Mo or W have moments, and their polyhedra share edges or faces. Not all such neighbours really bond. But if these do, their moments, their couplings and the gap may be false, and a form with shorter bonds may be more stable. An oxide may also seem much more stable than it is: of 36 with such moments, the U lowered the energy above the hull in 28, and by over 100 meV per atom in 11.", "The gap in r²SCAN+U+rVV10 may be too narrow, but a U on Mo or W can also open a gap in a crystal that is really a metal."]}, "run_times": {"this_property": ["Our DFT code, r²SCAN+U+rVV10 single point with density of states (16 atoms, 120 k-points, 1,020-point k-mesh for the density of states, spin-polarised): 18 s on 16 vCPUs (AMD EPYC)."]}}